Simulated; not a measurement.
{"formula": "RbMnCrF6", "space_group": "P312", "property": "band gap", "method": {"name": "HSE06, without phonons or spin–orbit coupling", "program": "dft", "known_error": "In our tests on 44 magnetic insulators of 3d metals, HSE06 missed the measured gap, mostly an edge of absorption, by 0.7 eV on average, and was usually too wide."}, "notes": ["The least direct gap is taken within one spin.", "HSE06's band edges were sought on its k-mesh, at points where the ground state's bands lie at or near their edges, and where its own levels pointed to a narrower gap. So a place that symmetry doesn't fix is usually taken from those bands, and is only rough.", "Excitations within a partly filled d shell can absorb light far below this gap.", "Coordinates of k are in the reciprocal axes of the conventional cell.", "The remaining notes are on the crystal's structure and ground state.", "r²SCAN+U can choose the wrong magnetic order, or give one to a crystal that really has none."], "caution": "The crystal's structure or ground state is in some doubt; see the notes after the results.", "values": {"band_gap_eV": 5.04, "gap_type": "indirect, but nearly direct", "valence_top_at": "near k = (0, 0, 0.15)", "conduction_bottom_at": "near k = (0.66, −0.32, 0.31)", "least_direct_gap_eV": 5.07, "least_direct_gap_at": "L", "sizes_of_the_largest_moments_within_atomic_spheres_μB": {"Mn": 4.29, "Cr": 2.45}}, "structure": {"cell": {"a": 5.441, "c": 5.998}, "sites": [["Rb", "1a", 0, 0, 0], ["Mn", "1d", "1/3", "2/3", 0.5], ["Cr", "1f", "2/3", "1/3", 0.5], ["F", "6l", 0.3894, 0.0281, 0.6797]], "relaxed_in": "r²SCAN+U (U = 1.7 eV on Mn and 1 eV on Cr)", "starting_structure": "a calculated one from the Alexandria database"}, "ground_state": {"method": "r²SCAN+U", "program": "dft", "energy_above_hull_meV_per_atom": 8, "band_gap_eV": 3.63, "magnetic_order": "ferromagnetic", "kind_of_order_is_decided_in_this_method": false}, "notes_on_the_results": {"notes": ["Both edges belong to the majority spin.", "The remaining notes are on the crystal's structure and ground state.", "Another structure of this formula, one from our own calculations in space group Imma, lies 8 meV per atom below the crystal.", "The magnetic order is undecided, since the lowest states are too close to rank with confidence."]}, "run_times": {"this_property": ["HSE06 single point with band energies (9 atoms, 4×4×4 k-mesh, bands at 6 k-points, spin-polarised): 42 s on 16 vCPUs (Intel Xeon)."]}}